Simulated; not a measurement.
{"formula": "NaLiPdF5", "space_group": "C2/c", "property": "refractive index and optical absorption", "method": {"name": "r²SCAN by independent particles, moved to HSE06's gap, without excitons, local fields, phonons or spin–orbit coupling", "program": "dft", "known_error": "We have no test on magnets, and in our tests on 54 other crystals with direct gaps over 1.2 eV, it missed the refractive index measured below the gap by 3% on average."}, "notes": ["The onsets share the error of HSE06's gap. In our one test on a magnet of a 4d or 5d metal HSE06's gap was about 2 eV wider than the measured one, and in 44 magnetic insulators of 3d metals it missed by 0.7 eV on average.", "The remaining notes are on the crystal's structure and ground state.", "r²SCAN can choose the wrong magnetic order, or give one to a crystal that really has none."], "caution": "Some of these results are doubtful; see the notes after them.", "structure": {"cell": {"a": 6.685, "b": 8.991, "c": 7.776, "beta": 114.07}, "sites": [["Na", "4e", 0, 0.0903, 0.25], ["Li", "4e", 0, 0.4447, 0.25], ["Pd", "4c", 0.25, 0.25, 0], ["F", "4e", 0, 0.8395, 0.25], ["F", "8f", 0.0182, 0.3075, 0.0788], ["F", "8f", 0.2528, 0.0562, 0.1195]], "relaxed_in": "r²SCAN", "starting_structure": "a calculated one from the Alexandria database"}, "values": {"refractive_index_at_long_wavelengths": 1.67, "electronic_permittivity": 2.83, "refractive_index_at_589_nm": 1.78, "refractive_index_at_589_nm_by_polarisation": {"along b": 1.59, "at 27° from a": 1.61, "at 51° from c": 2.13}, "birefringence_at_long_wavelengths": 0.323, "birefringence_at_589_nm": 0.539, "abbe_number": 6.5, "onset_of_direct_absorption_at_1_per_μm_eV": 2.88, "onset_above_band_gap_eV": 0.05, "onset_of_direct_absorption_at_10_per_μm_eV": 3.24, "direct_absorption_at_589_nm_per_μm": 0, "efficiency_of_an_ideal_solar_cell_0.5_μm_thick_by_direct_absorption_percent": 4.9}, "ground_state": {"method": "r²SCAN", "program": "dft", "energy_above_hull_meV_per_atom": 28, "magnetic_order": "antiferromagnetic"}, "notes_on_the_results": {"notes": ["Every transition is moved up by 1.76 eV, which makes the least direct gap 2.87 eV, as in HSE06. The band gap in HSE06 is 2.83 eV, and without phonons nothing is absorbed between the two.", "The transition across r²SCAN's least direct gap is forbidden or nearly so: its Kane energy 2|p|²/m is under 0.01 eV. The first transition at that point whose mean Kane energy is 1 eV or more lies 0.40 eV higher.", "Some polarisation reaches 1 per μm at 2.87 eV, and at 3.57 eV all of them do, a spread of 0.71 eV. The first polarisation lies at 45° from c and the last at 26° from a, 85° apart. In between, the strongest absorption falls back to 0.69 per μm, at 3.20 eV.", "Up to 10 eV, the mean ε₂, smoothed by 0.1 eV, has peaks of 6.9 at 3.3 eV, 0.70 at 4.9 eV, 2.4 at 6.8 eV and 4.6 at 7.9 eV.", "The mean indices, the absorption, its onsets and the efficiency are from n and k averaged over the three principal polarisations, whose permittivities are the eigenvalues of the complex tensor. The electronic permittivity is the mean of those eigenvalues in the static limit, and so needn't be the mean index squared.", "Sunlight (AM1.5G) offers 2.9 mA/cm² above the band gap of 2.83 eV, of which a film 500 nm thick on a mirror, with no reflection at its front, absorbs 2.1. With only the radiative loss of a perfect absorber with that gap, a film's efficiency would be 4.9%. That is as uncertain as the absorption near the edge.", "At photon energies where a polarisation has a negative ε₁ and an ε₂ under 0.05, it reflects light and hardly absorbs it, so its k counts as zero in the absorption, the onsets and the efficiency.", "The shift exceeds the gap that it corrects, so the strength of the absorption near the edge is uncertain. Where that absorption is strong, the index is uncertain too, even at long wavelengths. In a magnet one shift for all transitions is crude, and those within an ion's own shell, which colour many such crystals, are missing.", "The remaining notes are on the crystal's structure and ground state.", "Without a U, the gap in r²SCAN of a compound with moments on an open d shell can be several times too narrow."]}, "run_times": {"this_property": ["HSE06 single point with band energies (32 atoms, 3×3×3 k-mesh, bands at 8 k-points, spin-polarised): 2.1 min on 16 vCPUs (Intel Xeon).", "r²SCAN single point with independent-particle optics (32 atoms, 90 k-points, 243 bands, k·p interpolation between the k-points, spin-polarised): 2.2 min on 16 vCPUs (Intel Xeon).", "r²SCAN single point with independent-particle optics (32 atoms, 90 k-points, 1 k-point for the optics, 61 empty bands, spin-polarised): 57 s on 16 vCPUs (Intel Xeon).", "Together these used 86 vCPU-minutes."]}}